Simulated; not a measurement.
{"formula": "C11H11BrO2S", "space_group": "P-1", "property": "spin–orbit splittings at the band edges", "method": {"name": "r²SCAN with spin–orbit coupling", "program": "dft", "known_error": "In our tests on 11 semiconductors with no atom heavier than tellurium, r²SCAN's split-off energies were typically 5% under the measured ones (in Carrier and Wei, arXiv:cond-mat/0403409), while its gaps are usually too narrow, and its spin splittings have had only one test against measurement (Sakano et al., arXiv:1205.3005)."}, "notes": ["The bands, and so the gap, were made self-consistent with spin–orbit coupling, with no atom moved.", "The crystal has an inversion, which with time reversal keeps every level twofold, so no band's spins are split.", "Coordinates of k are in the reciprocal axes of the conventional cell.", "The remaining notes are on the crystal's structure and ground state.", "In a crystal of molecules, the gap in r²SCAN+rVV10 was typically 35 to 45% narrower than by G₀W₀ in our tests."], "values": {"r²SCAN_gap_without_the_coupling_eV": 3.96, "r²SCAN_gap_with_the_coupling_eV": 3.95, "valence_top_at": "zone-boundary point k = (0.5, 0, 0)", "conduction_bottom_at": "zone-boundary point k = (0.5, 0, 0)", "valence_spin_splitting_meV": 0, "valence_spin_splitting_coefficient_α_eV_Å": 0, "conduction_spin_splitting_meV": 0, "conduction_spin_splitting_coefficient_α_eV_Å": 0}, "structure": {"cell": {"a": 4.835, "b": 9.675, "c": 12.587, "alpha": 105.65, "beta": 96.92, "gamma": 101.46}, "sites": [["C", "2i", -0.0021, 0.2062, 0.3047], ["C", "2i", -0.0084, 0.073, 0.2259], ["C", "2i", 0.0549, 0.2542, 0.6408], ["C", "2i", 0.0915, 0.1967, 0.5242], ["C", "2i", 0.0998, 0.7694, 0.2843], ["C", "2i", 0.1568, 0.3401, 0.2992], ["C", "2i", 0.152, 0.0737, 0.1417], ["C", "2i", 0.2814, 0.3416, 0.6038], ["C", "2i", 0.3117, 0.3388, 0.2133], ["C", "2i", 0.3154, 0.2063, 0.1346], ["C", "2i", 0.4952, 0.2085, 0.046], ["H", "2i", 0.1368, 0.0294, 0.7688], ["H", "2i", 0.1595, 0.4425, 0.3619], ["H", "2i", 0.1492, -0.0301, 0.0806], ["H", "2i", 0.1844, 0.1021, 0.4987], ["H", "2i", 0.2507, 0.4437, 0.589], ["H", "2i", 0.2801, 0.8628, 0.2983], ["H", "2i", 0.28, 0.7807, 0.9193], ["H", "2i", 0.435, 0.4419, 0.207], ["H", "2i", 0.4244, 0.1074, 0.9753], ["H", "2i", 0.5022, 0.3392, 0.6296], ["H", "2i", 0.5108, 0.6973, 0.9854], ["O", "2i", 0.2559, 0.6569, 0.5414], ["O", "2i", 0.3961, 0.9332, 0.6107], ["S", "2i", 0.1776, 0.796, 0.5812], ["Br", "2i", 0.0132, 0.639, 0.1347]], "relaxed_in": "r²SCAN+rVV10", "starting_structure": "a measured one from the Crystallography Open Database"}, "ground_state": {"method": "r²SCAN+rVV10", "program": "dft", "energy_above_hull_meV_per_atom": 274, "magnetic_order": "none"}, "notes_on_the_results": {"notes": ["Without the coupling, neither edge is a threefold level that lies clear of the other bands, so no split-off energy is given.", "The remaining notes are on the crystal's structure and ground state.", "Its volume ends 5% smaller than in the measured structure from which it began. The calculation leaves out thermal and zero-point expansion."]}, "run_times": {"this_property": ["r²SCAN single point, 2 runs (52 atoms): 8 s (24 k-points) and 18 s (96 k-points) on 16 vCPUs (AMD EPYC).", "r²SCAN single point with band energies, 3 runs (52 atoms, 24 k-points): from 14 s (bands at 30 k-points) to 35 s (bands at 106 k-points) on 16 vCPUs, summing to 70 s.", "r²SCAN+SOC single point with band energies (52 atoms, 24 k-points, with a search for the band edges over many further k-points): 24 s on 16 vCPUs (AMD EPYC).", "Together these used 32 vCPU-minutes."]}}